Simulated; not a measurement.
{"formula": "Ti2PdAl3", "space_group": "P6_3/mmc", "property": "orbital make-up of the electronic states", "method": {"name": "r²SCAN, with Löwdin's projections of the states", "program": "our DFT code", "known_error": "In our tests on 61 crystals, our DFT code and VASP agreed within 0.05 eV on a centre and 1 point on a share nine times in ten, but another choice of orbitals often changes a share by 10 to 60% of itself, and typically moves a centre by 0.1 eV, or by 0.3 for an early metal's d and 0.7 for a metal's p."}, "notes": ["Our DFT code projects the states on free atoms' orbitals, made orthogonal by Löwdin's method, and our own script averages over energy, so counts and shares are approximate.", "A shell's centre is the mean energy of the middle 80% of its filled states, over all its element's atoms, and its marks are the means around their 10% and 90% points. Its count includes its share of the bonds, so a formally empty shell has one too.", "Energies are from the Fermi level, and states are counted down to −12 eV, or −17 for Ti 3d and Al 3p. A shell may have gaps between its marks, so its centre is a mean and needn't be a level. Weight in a distant band can pull a mark far out, and the centre too.", "Densities of states are of both spins, and are converged to about 5%, except beside narrow peaks and in dips. Those at the Fermi level are averaged over about 0.1 eV, so beside a steep edge they take in its tail.", "The rest of the states lies in shells that aren't named, such as most elements' outer s, or in no orbital, as between the atoms. Most metals' empty p shells aren't projected on, so their neighbours' counts and shares take in part of that weight.", "The remaining notes are on the crystal's structure and ground state.", "r²SCAN can give a metal moments that are too large, or that the real one lacks, and can choose the wrong order."], "values": {"filled_shells": {"Ti 3d": {"electrons_per_atom": 2.8, "centre_eV": -1.5, "lower_mark_eV": -4.2, "upper_mark_eV": -0.4}, "Pd 4d": {"electrons_per_atom": 9.3, "centre_eV": -4.25, "lower_mark_eV": -5.6, "upper_mark_eV": -2.6}, "Al 3p": {"electrons_per_atom": 2.5, "centre_eV": -3.53, "lower_mark_eV": -7.4, "upper_mark_eV": -0.9}}, "states_at_the_fermi_level_per_eV_per_atom": 0.52, "mean_states_per_eV_per_atom_in_ranges_from_the_fermi_level": {"−1.5 to 0 eV": 0.65, "−0.3 to 0 eV": 0.38, "0 to 0.3 eV": 0.59, "0 to 1.5 eV": 0.7}, "shares_at_the_fermi_level_percent": {"Ti 3d": 67, "Al 3p": 14, "Pd 4d": 7, "the rest": 12}, "states_at_the_fermi_level_per_eV_per_atom_of_its_element": {"Ti 3d": 1.03, "Pd 4d": 0.22, "Al 3p": 0.14}}, "structure": {"cell": {"a": 5.205, "c": 8.049}, "sites": [["Ti", "4f", "1/3", "2/3", 0.0685], ["Pd", "2a", 0, 0, 0], ["Al", "6h", 0.8295, 0.659, 0.25]], "relaxed_in": "r²SCAN", "starting_structure": "a calculated one from the Alexandria database"}, "ground_state": {"method": "r²SCAN", "program": "our DFT code", "energy_above_hull_meV_per_atom": 0, "magnetic_order": "ferromagnetic"}, "notes_on_the_results": {"notes": ["Within 1.5 eV of the Fermi level the density of states, per eV and atom and averaged over about 0.1 eV, is highest (0.97) at −0.90 eV. It stays above half of that from −1.98 to −0.48 eV, which reaches beyond those 1.5 eV. Within 1.5 eV of the Fermi level it is lowest (0.34) at −0.25 eV."]}, "run_times": {"this_property": ["Our DFT code, r²SCAN single point with density of states (12 atoms, 320 k-points, 1,800-point k-mesh for the density of states, spin-polarised): 26 s on 16 vCPUs (AMD EPYC)."]}}